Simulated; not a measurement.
{"material": "amorphous La₀.₇B₀.₃O₁.₂₉N₀.₁₄ on GaN", "family": "amorphous insulators on GaN and silicon carbide", "design": {"channel": "GaN", "host": "La", "guest": "B", "share": 0.3, "nitrogen": 0.1}, "what": "one cell of amorphous La₀.₇B₀.₃O₁.₂₉N₀.₁₄", "formula": "La28B12N6O51", "method": "Quenched from the melt with the learned potential PET-MAD, which also gave the vibrations, and relaxed with its cell in r²SCAN (our DFT code). The gap with vibrations is from one snapshot, so its difference from the gap at rest is noisy. A gap is at Γ. It passes over one filled level for every 20 anions, and up to as many empty ones that are spread over fewer than ten atoms. The optical permittivity is from r²SCAN in VASP.", "check_against_measurements": {"summary": "Barriers for holes were compared with 18 photoemission values from three groups, mostly of simple oxides on GaN. A change of insulator within one group's values was 0.63 eV off, against 1.03 eV for predicting no change, but among the metal oxides alone it was hardly better than predicting no change. Barriers for electrons failed the same check (1.6 eV off, no better than no change), and oxynitrides, the interface's own dipole and the other properties are unchecked.", "properties": {"barrier for holes": {"bar": "missed, with an error in a change of 0.63 eV, where 0.5 was allowed and predicting no change gives 1.03", "least_change_taken_as_resolved": "0.65 eV"}}, "failed": {"barrier for electrons": "an error in a change of 1.63 eV, against a bar of 0.50 and 1.60 for predicting no change"}}, "known_limit": "Against 12 measured cases on GaN and SiC, ten of this method's conduction edges were within about 0.8 eV, as often high as low. MgO's was about 3 eV too low, and that of an oxide of Al and Ti 1.5 eV too high. So a change in the barrier for electrons between insulators was no better than predicting none.", "caveats": ["By our own rule, a cell is partly crystallised if its cations' strongest Bragg peak is over half a perfect crystal's. Glassy ones have 0.15 to 0.4 of it, and some lie between.", "The hybrid's gaps of these glasses can miss those of real films by about 2 eV either way. Silica's is 9.9 eV against a measured 8.9 (Afanas'ev and Stesmans, 2000), and MgO's barriers on GaN are 2.3 eV for holes and 0.1 for electrons, against a measured 1.2 and 2.8 (Supardan and colleagues, 2019)."], "quench_ps": 14.1, "partly_crystallised": false, "density_g_cm3": 5.346, "optical_permittivity_zz": 3.819, "gap_ev": {"r2scan": 3.598, "hse06": 4.501, "dielectric_dependent_pbe0": 5.329, "dielectric_dependent_pbe0_with_vibrations": 5.303}, "cations": {"B": {"anions_around": 2.833, "median_bond_angstrom": 1.387}, "La": {"anions_around": 6.714, "median_bond_angstrom": 2.493}}, "largest_force_left_ev_angstrom": 0.032, "structure_from_learned_potential": {"lattice_angstrom": [[11.492, 0.0, 0.0], [0.0, 11.492, 0.0], [0.0, 0.0, 11.492]], "sites_fractional": [["B", 0.0438, 0.1283, 0.2883], ["O", 0.5395, 0.2648, 0.9863], ["B", 0.7535, 0.5943, 0.9083], ["O", 0.1801, 0.4034, 0.1853], ["O", 0.9918, 0.5075, 0.9637], ["O", 0.5188, 0.7882, 0.0522], ["B", 0.938, 0.9268, 0.1304], ["B", 0.7881, 0.6924, 0.7347], ["La", 0.301, 0.2907, 0.307], ["La", 0.0933, 0.0647, 0.5536], ["La", 0.6489, 0.4023, 0.1063], ["La", 0.5805, 0.796, 0.273], ["La", 0.8765, 0.1761, 0.0523], ["O", 0.3115, 0.2904, 0.7634], ["O", 0.1473, 0.2882, 0.4602], ["O", 0.9664, 0.7269, 0.5412], ["La", 0.5216, 0.0605, 0.5248], ["O", 0.1293, 0.5271, 0.7065], ["B", 0.4718, 0.8996, 0.0562], ["O", 0.6518, 0.5329, 0.9333], ["O", 0.1586, 0.8043, 0.21], ["N", 0.9513, 0.1888, 0.2621], ["O", 0.2054, 0.0706, 0.9277], ["O", 0.1937, 0.8718, 0.4853], ["La", 0.2301, 0.2702, 0.9726], ["N", 0.8809, 0.8503, 0.1948], ["La", 0.6209, 0.1347, 0.8553], ["La", 0.5129, 0.134, 0.1554], ["O", 0.5004, 0.5355, 0.4881], ["La", 0.5947, 0.3454, 0.4144], ["O", 0.5, 0.362, 0.2343], ["N", 0.2287, 0.6509, 0.0143], ["O", 0.3097, 0.6684, 0.6087], ["O", 0.3023, 0.0288, 0.5685], ["O", 0.7331, 0.4047, 0.5723], ["La", 0.9792, 0.4311, 0.7729], ["O", 0.6457, 0.5995, 0.1935], ["O", 0.021, 0.2717, 0.6235], ["N", 0.0009, 0.9998, 0.065], ["La", 0.3084, 0.4661, 0.6241], ["La", 0.4996, 0.7195, 0.6043], ["O", 0.4977, 0.9796, 0.9685], ["La", 0.2441, 0.6154, 0.2157], ["O", 0.6369, 0.9666, 0.187], ["B", 0.0558, 0.3303, 0.5237], ["O", 0.3009, 0.1765, 0.1342], ["O", 0.4471, 0.1333, 0.7371], ["B", 0.9719, 0.3969, 0.0052], ["O", 0.2806, 0.7817, 0.8513], ["O", 0.7839, 0.0267, 0.9269], ["La", 0.8016, 0.8973, 0.5853], ["O", 0.0302, 0.6066, 0.2599], ["O", 0.9921, 0.4248, 0.487], ["O", 0.5378, 0.7852, 0.7951], ["O", 0.7503, 0.2827, 0.7977], ["O", 0.3217, 0.4861, 0.3975], ["O", 0.8272, 0.7996, 0.7767], ["La", 0.9901, 0.9627, 0.8512], ["O", 0.6978, 0.1763, 0.4532], ["O", 0.9301, 0.9773, 0.4435], ["O", 0.7341, 0.6725, 0.3639], ["N", 0.8021, 0.5802, 0.79], ["La", 0.2086, 0.9837, 0.1272], ["O", 0.7588, 0.471, 0.3154], ["La", 0.8106, 0.2052, 0.6182], ["La", 0.8384, 0.5671, 0.5031], ["La", 0.9969, 0.4057, 0.2735], ["O", 0.6765, 0.0512, 0.6672], ["B", 0.3004, 0.9203, 0.5113], ["La", 0.9865, 0.6826, 0.0681], ["O", 0.4239, 0.656, 0.333], ["B", 0.7133, 0.5814, 0.2874], ["O", 0.8878, 0.3865, 0.0939], ["B", 0.4065, 0.2436, 0.7088], ["O", 0.7251, 0.6947, 0.63], ["B", 0.4172, 0.5607, 0.4032], ["La", 0.1348, 0.7327, 0.6657], ["O", 0.4096, 0.8744, 0.493], ["La", 0.318, 0.9801, 0.795], ["N", 0.0227, 0.2983, 0.9464], ["O", 0.9276, 0.0431, 0.6788], ["O", 0.1374, 0.0724, 0.315], ["O", 0.6554, 0.9167, 0.439], ["O", 0.71, 0.2068, 0.1686], ["O", 0.0813, 0.7696, 0.9009], ["La", 0.6868, 0.8504, 0.9385], ["O", 0.7928, 0.6762, 0.9851], ["O", 0.4559, 0.5419, 0.7483], ["O", 0.4046, 0.9291, 0.1487], ["La", 0.6306, 0.4405, 0.7417], ["La", 0.4311, 0.653, 0.9123], ["B", 0.1961, 0.7314, 0.9279], ["O", 0.4633, 0.1703, 0.3661], ["La", 0.0234, 0.8093, 0.3576], ["O", 0.1367, 0.9406, 0.7157], ["O", 0.4693, 0.3041, 0.6238], ["La", 0.7741, 0.0478, 0.3102]]}, "structure_after_r2scan": {"lattice_angstrom": [[11.342, -0.321, -0.095], [-0.321, 11.132, -0.245], [-0.095, -0.245, 12.117]], "sites_fractional": [["B", 0.0509, 0.1314, 0.2771], ["O", 0.6457, 0.239, 0.0007], ["B", 0.7551, 0.5948, 0.8964], ["O", 0.1859, 0.4166, 0.2012], ["O", 0.005, 0.5055, 0.9592], ["O", 0.5085, 0.7551, 0.0641], ["B", 0.9472, 0.9461, 0.1212], ["B", 0.7986, 0.695, 0.7354], ["La", 0.3006, 0.2874, 0.2973], ["La", 0.0799, 0.0625, 0.5666], ["La", 0.6699, 0.4302, 0.0979], ["La", 0.558, 0.7753, 0.3004], ["La", 0.8597, 0.1792, 0.0643], ["O", 0.3117, 0.3057, 0.7935], ["O", 0.1471, 0.3492, 0.4509], ["O", 0.9644, 0.7211, 0.5294], ["La", 0.5082, 0.0723, 0.5174], ["O", 0.1186, 0.5164, 0.689], ["B", 0.4358, 0.8475, 0.0919], ["O", 0.6464, 0.5338, 0.9179], ["O", 0.1303, 0.8118, 0.1985], ["N", 0.9527, 0.1861, 0.2626], ["O", 0.1987, 0.0616, 0.9183], ["O", 0.1818, 0.8751, 0.4834], ["La", 0.2163, 0.2558, 0.9697], ["N", 0.8755, 0.8711, 0.176], ["La", 0.6551, 0.1244, 0.8333], ["La", 0.522, 0.1407, 0.1419], ["O", 0.5639, 0.597, 0.4459], ["La", 0.6138, 0.3362, 0.3698], ["O", 0.5126, 0.3618, 0.1909], ["N", 0.2393, 0.6598, 0.0088], ["O", 0.3057, 0.6319, 0.5638], ["O", 0.2882, 0.0639, 0.5243], ["O", 0.707, 0.3994, 0.5551], ["La", 0.9735, 0.4249, 0.78], ["O", 0.6829, 0.6434, 0.189], ["O", 0.0389, 0.2756, 0.6064], ["N", 0.0107, 0.0216, 0.0615], ["La", 0.2965, 0.4395, 0.616], ["La", 0.4896, 0.7272, 0.61], ["O", 0.416, 0.9385, 0.0204], ["La", 0.2459, 0.6352, 0.2003], ["O", 0.6284, 0.955, 0.1936], ["B", 0.0483, 0.3465, 0.5146], ["O", 0.3109, 0.1761, 0.1235], ["O", 0.4402, 0.1407, 0.8046], ["B", 0.9733, 0.3967, 0.0043], ["O", 0.2519, 0.7387, 0.8214], ["O", 0.7735, 0.0119, 0.9429], ["La", 0.7885, 0.9014, 0.5931], ["O", 0.0261, 0.6128, 0.2572], ["O", 0.9483, 0.4041, 0.4843], ["O", 0.491, 0.8107, 0.7951], ["O", 0.7666, 0.2925, 0.7648], ["O", 0.4178, 0.4323, 0.4255], ["O", 0.8578, 0.8025, 0.7617], ["La", 0.9967, 0.9675, 0.8507], ["O", 0.6905, 0.164, 0.4481], ["O", 0.9126, 0.9817, 0.4531], ["O", 0.7872, 0.7093, 0.3533], ["N", 0.807, 0.5799, 0.7873], ["La", 0.2167, 0.9707, 0.1096], ["O", 0.7721, 0.4983, 0.299], ["La", 0.8148, 0.2226, 0.5918], ["La", 0.8146, 0.574, 0.5001], ["La", 0.998, 0.4132, 0.2817], ["O", 0.6661, 0.0586, 0.6492], ["B", 0.2781, 0.9402, 0.53], ["La", 0.9942, 0.6836, 0.0701], ["O", 0.406, 0.6138, 0.3215], ["B", 0.7514, 0.6183, 0.2776], ["O", 0.8962, 0.4011, 0.0954], ["B", 0.4033, 0.2415, 0.7526], ["O", 0.7166, 0.6924, 0.6444], ["B", 0.4588, 0.5471, 0.3996], ["La", 0.143, 0.7222, 0.6352], ["O", 0.3636, 0.8918, 0.5951], ["La", 0.3293, 0.9507, 0.8068], ["N", 0.0055, 0.2872, 0.9499], ["O", 0.9181, 0.053, 0.6865], ["O", 0.1496, 0.0852, 0.2967], ["O", 0.5982, 0.8876, 0.4654], ["O", 0.71, 0.221, 0.2194], ["O", 0.0963, 0.7995, 0.9363], ["La", 0.7045, 0.8441, 0.0413], ["O", 0.8038, 0.6721, 0.978], ["O", 0.4571, 0.5504, 0.7219], ["O", 0.3833, 0.8458, 0.1936], ["La", 0.6247, 0.4405, 0.7233], ["La", 0.4266, 0.6522, 0.8949], ["B", 0.1943, 0.7283, 0.9235], ["O", 0.4685, 0.1722, 0.343], ["La", 0.005, 0.8085, 0.3524], ["O", 0.138, 0.9381, 0.7091], ["O", 0.4637, 0.2786, 0.6603], ["La", 0.7759, 0.0501, 0.3115]]}, "run_times": ["r²SCAN and HSE06 on the channel's crystal in our DFT code (4 atoms): 11 s on 16 vCPUs (Intel Xeon).", "melt, quench and vibrations of the glass with PET-MAD, 6 runs (97 atoms): 753 to 2,177 s each on 4 vCPUs (AMD EPYC, Intel Xeon).", "r²SCAN relaxation of the glass in our DFT code, 6 runs (97 atoms): 154 to 591 s each on 16 vCPUs (AMD EPYC, Intel Xeon).", "levels of the glass in our DFT code, once with HSE06 and twice with dielectric-dependent PBE0, 6 runs (97 atoms): 219 to 763 s each on 16 vCPUs (AMD EPYC, Intel Xeon).", "melt and quench of the insulator on the channel with PET-MAD, 10 runs (281 atoms): 943 to 2,924 s each on 16 vCPUs (AMD EPYC).", "r²SCAN relaxation of the stack in our DFT code, 10 runs (371 atoms): 449 to 1,200 s each on 16 vCPUs (AMD EPYC, Intel Xeon)."]}